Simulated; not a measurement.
{"formula": "BaAgAu2Sn", "space_group": "I-4m2", "property": "Bader charges", "method": {"name": "r²SCAN, with Bader's analysis of the density", "program": "our DFT code", "known_error": "In our tests on over 100 crystals, our DFT code's and VASP's mean charges of an element differed by 0.01 e in the median, and by about 0.3 e at most, in perchlorates, where our DFT code's match a calculation with all the electrons."}, "notes": ["A Bader charge is not an oxidation state: in a salt it's usually smaller, and in an alloy it also counts how the atoms share the space.", "Our own script averages the atoms' charges, and gives any maximum of the density on a bond between two like atoms of a non-metal or metalloid to those atoms.", "Electrons between the atoms, as in an electride, count as an atom's unless the density has a maximum there.", "The values leave out spin–orbit coupling."], "values": {"mean_charges_e": {"Ba": 1.37, "Ag": -0.06, "Au": -0.82, "Sn": 0.32}, "mean_basin_volumes_Å3": {"Ba": 26.5, "Ag": 21.4, "Au": 27.1, "Sn": 24.3}}, "structure": {"cell": {"a": 4.561, "c": 12.153}, "sites": [["Ba", "2a", 0, 0, 0], ["Ag", "2c", 0, 0.5, 0.25], ["Au", "4e", 0, 0, 0.3864], ["Sn", "2d", 0, 0.5, 0.75]], "relaxed_in": "r²SCAN", "starting_structure": "a calculated one from the Alexandria database"}, "ground_state": {"method": "r²SCAN", "program": "our DFT code", "energy_above_hull_meV_per_atom": 42, "magnetic_order": "none"}, "run_times": {"this_property": ["Our DFT code, r²SCAN single point with Bader charges (5 atoms, 800 k-points): 22 s on 4 vCPUs (AMD EPYC)."]}}